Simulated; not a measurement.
{"material": "amorphous B₄₁Si₄₀Ti₁₉ oxide", "nominal_atomic_percent": {"B": 14.67, "O": 64.22, "Si": 14.31, "Ti": 6.8}, "how_its_cells_were_made": "The learned potential PET-MAD-S 1.6 cooled 6 melts of about 100 atoms (starting temperature 4200 to 4300 K) at 110 to 120 K/ps, with its pressure corrected to DFT's, to 45% of their starting temperature, and then to 300 K in a few ps. VASP, in r²SCAN+rVV10 without spin, then relaxed each glass's atoms and volume at 0 K. Springs kept the hot anions from pairing. So fast a quench leaves more disorder than a real glass has, and the composition may really crystallise or unmix.", "cell": "Number 1 of 6. One cell's values scatter about the glass's.", "atoms_in_the_cell": {"B": 14, "O": 63, "Si": 14, "Ti": 7}, "structure": {"method": "A learned potential's quench, last relaxed in r²SCAN+rVV10 by our DFT code.", "cubic_cell_side_angstrom": 11.098, "positions_angstrom": {"B": [[0.53, 10.35, 10.92], [10.51, 8.12, 0.29], [5.11, 9.52, 3.05], [5.67, 7.42, 5.91], [8.81, 5.08, 4.31], [1.09, 8.97, 4.71], [4.42, 4.36, 4.86], [8.69, 0.22, 5.4], [2.29, 3.48, 0.65], [4.32, 10.79, 6.89], [7.79, 0.13, 0.72], [1.46, 2.69, 4.47], [2.87, 10.96, 0.73], [7.13, 1.09, 9.77]], "O": [[9.33, 1.34, 4.95], [10.05, 2.37, 10.33], [7.29, 8.99, 0.03], [3.68, 10.96, 5.7], [10.4, 7.03, 7.71], [5.21, 8.96, 9.52], [2.03, 7.91, 4.76], [9.3, 6.01, 3.43], [3.14, 0.02, 2.05], [3.52, 6.2, 9.32], [1.59, 11.05, 0.23], [8.31, 5.45, 5.51], [8.75, 10.76, 6.62], [2.65, 8.74, 9.7], [10.12, 2.01, 2.5], [1.37, 2.59, 1.17], [3.33, 4.66, 5.61], [6.82, 0.69, 11.05], [8.34, 0.78, 9.21], [0.83, 5.54, 5.78], [0.21, 9.2, 0.5], [6.18, 1.78, 9.1], [9.88, 7.89, 10.19], [7.61, 6.83, 1.41], [9.9, 5.27, 9.63], [1.95, 4.44, 7.9], [10.36, 7.19, 1.3], [5.66, 4.14, 5.42], [5.98, 6.5, 6.88], [11.07, 8.66, 5.4], [1.0, 6.69, 9.76], [7.49, 8.87, 8.42], [2.03, 7.51, 7.48], [2.24, 1.67, 4.01], [7.88, 4.26, 0.29], [2.69, 3.38, 10.46], [3.86, 10.72, 10.88], [7.49, 1.7, 3.09], [5.5, 4.22, 10.11], [2.73, 4.51, 1.44], [5.83, 8.62, 2.36], [0.78, 3.51, 3.6], [4.48, 3.44, 7.99], [6.46, 8.49, 5.7], [3.66, 10.59, 8.1], [1.39, 10.14, 4.11], [4.35, 4.27, 3.5], [9.1, 0.26, 0.53], [10.56, 4.31, 1.33], [10.85, 10.88, 9.89], [7.75, 10.68, 4.57], [7.4, 10.53, 1.88], [3.32, 6.61, 2.87], [4.58, 7.14, 5.12], [8.59, 8.56, 2.62], [7.12, 3.97, 7.98], [5.19, 5.55, 1.35], [8.81, 3.77, 3.95], [5.45, 10.82, 3.4], [5.73, 10.79, 6.96], [6.66, 6.76, 9.94], [1.4, 2.94, 5.8], [3.89, 9.14, 3.56]], "Si": [[9.06, 7.03, 2.24], [3.47, 7.64, 4.08], [3.91, 5.22, 2.27], [2.34, 7.28, 9.06], [8.97, 2.22, 3.62], [9.66, 0.81, 10.18], [7.01, 0.18, 3.28], [10.54, 6.71, 9.28], [7.29, 8.57, 1.61], [3.85, 9.82, 9.53], [0.19, 3.11, 2.15], [5.87, 3.32, 8.8], [1.87, 4.41, 6.29], [6.68, 8.36, 9.73]], "Ti": [[6.84, 4.97, 6.49], [7.19, 9.75, 6.85], [0.57, 7.21, 6.44], [6.48, 5.43, 0.08], [2.91, 0.01, 3.94], [3.32, 4.38, 9.08], [9.6, 4.04, 10.9]]}}, "density": {"method": "The volume that VASP's r²SCAN+rVV10 gave after the learned potential's quench.", "known_error": "It was 4% from the measured density (root mean square) in 45 oxide glasses and dense films.", "g_per_cm3": 2.29}, "thermal_conductivity": {"method": "Calculated by the harmonic theory of Allen and Feldman, in r²SCAN+rVV10 without spin, by our plane-wave PAW DFT code. That relaxed the cell's atoms again at its volume, to 0.003 eV/Å, and found its force constants by perturbation theory, at 500 eV and Γ. They were interpolated to 4×4×4 wavevectors, with the long-ranged forces of the Born charges. A mode's diffusivity sums its couplings to the others by the heat flux, and we gave that sum's delta function a Gaussian's standard deviation of 1.7 meV, which is four spacings of the lower half of the modes. The modes have Bose–Einstein statistics, and the structure is frozen at every temperature. Anharmonicity, the long free paths of sound waves, any electrons' heat and a film's interfaces are left out.", "known_error": "It usually reads low, and it failed its check on films. For about 55 bulk oxide glasses at room temperature, it gave a median 0.8 of the measured value, and 0.65 to 1.1 for eight in ten. About a quarter of those were measured as diffusivities, which we multiplied by our own heat capacities. For 19 oxide and nitride films the median was 0.8 too, but that range was 0.5 to 1.6, and it predicted the changes between one laboratory's films no better than assuming none. In–Zn and In–Ga–Zn oxides read 0.45 to 0.75, and no oxide of Hf or Zr could be checked. Other temperatures are nearly unchecked, and the cold values can be much lower still, as Si₃N₄'s was at 100 K.", "cautions": ["Some of these results are doubtful; see the notes after them."], "at_300_k_w_per_m_k": 0.628, "along_x_y_and_z_at_300_k_w_per_m_k": [0.532, 0.663, 0.691], "by_temperature_w_per_m_k": {"100 K": 0.351, "150 K": 0.456, "200 K": 0.529, "250 K": 0.584, "300 K": 0.628, "400 K": 0.694, "500 K": 0.738, "600 K": 0.769}, "notes_on_the_results": {"cautions": ["In this cell, some interpolated modes away from Γ are imaginary, and are left out."]}}, "dielectric_response": {"method": "Perturbation theory in r²SCAN+rVV10 by our DFT code, on a shifted 2×2×2 mesh, with the ions' part from the harmonic modes at Γ. One soft mode can dominate that part in a cell.", "known_error": "These weren't themselves checked against measurements. In 356 oxide cells both constants were a median 2% above those of a method in VASP, whose static constant erred by about 25% against measured oxides. That one was 1.6 to 1.8 times too high for five of nine films with much La or Zr, and only 0.4 to 0.6 of the four highest measured constants, those of Nb₂O₅, SrTa₂O₆, LaLuO₃ and a bismuth borate.", "electronic_dielectric_constant": 2.53, "static_dielectric_constant": 4.99, "mean_born_charges_e": {"B": 2.41, "O": -1.72, "Si": 3.4, "Ti": 3.88}}, "run_times": ["r²SCAN+rVV10 relaxation, perturbation theory with a field and Allen–Feldman sums in our DFT code (98 atoms): 468 s on 16 vCPUs (AMD EPYC)."]}